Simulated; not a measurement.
{"formula": "Sc4NiGe8", "space_group": "Pmm2", "property": "electric field gradients and quadrupole couplings", "method": {"name": "r²SCAN", "program": "our DFT code", "known_error": "In our tests on 74 crystals, 83 quadrupole couplings of various elements lay typically 10% from the measured ones, and within 25% four times in five, though small ones can be far off."}, "notes": ["The gradients are for atoms at rest. Vzz is the tensor's principal value of largest size. A coupling is the size of eQVzz/h, for the isotope's tabulated quadrupole moment Q (Stone, IAEA, INDC(NDS)-0833, 2021). A site's number counts its element's sites in the structure's order.", "The gradient at Ni is less sure than the known error says. In our repeats of gradients over 0.3 × 10²¹ V/m² that passed our other checks, our DFT code's and VASP's sizes differed by over a quarter at 17 of 48 sites of Ni and 12 of 44 of Ir, against 4% of all others."], "caution": "Some of these results are doubtful; see the notes after them.", "structure": {"cell": {"a": 3.837, "b": 3.895, "c": 15.458}, "sites": [["Sc", "1a", 0, 0, 0], ["Sc", "1b", 0, 0.5, 0.4901], ["Sc", "1c", 0.5, 0, 0.2047], ["Sc", "1d", 0.5, 0.5, 0.7025], ["Ni", "1a", 0, 0, 0.7823], ["Ge", "1a", 0, 0, 0.3491], ["Ge", "1a", 0, 0, 0.6368], ["Ge", "1b", 0, 0.5, 0.1607], ["Ge", "1b", 0, 0.5, 0.8635], ["Ge", "1c", 0.5, 0, 0.5327], ["Ge", "1c", 0.5, 0, 0.8649], ["Ge", "1d", 0.5, 0.5, 0.0533], ["Ge", "1d", 0.5, 0.5, 0.3448]], "relaxed_in": "r²SCAN", "starting_structure": "a calculated one from the Alexandria database"}, "values": {"sites": {"Sc1": {"Vzz_1e21_V_per_m2": 1.13, "asymmetry": 0.8, "Vzz_axis": "along c", "isotope": "45Sc", "quadrupole_coupling_size_MHz": 6.0, "highest_NQR_line_MHz": 1.2}, "Sc2": {"Vzz_1e21_V_per_m2": -0.53, "asymmetry": 0.58, "Vzz_axis": "along a", "isotope": "45Sc", "quadrupole_coupling_size_MHz": 2.82, "highest_NQR_line_MHz": 0.584}, "Sc3": {"Vzz_1e21_V_per_m2": -0.54, "asymmetry": 0.33, "Vzz_axis": "along a", "isotope": "45Sc", "quadrupole_coupling_size_MHz": 2.86, "highest_NQR_line_MHz": 0.606}, "Sc4": {"Vzz_1e21_V_per_m2": 1.16, "asymmetry": 0.4, "Vzz_axis": "along c", "isotope": "45Sc", "quadrupole_coupling_size_MHz": 6.16, "highest_NQR_line_MHz": 1.3}, "Ni": {"Vzz_1e21_V_per_m2": 0.83, "asymmetry": 0.26, "isotope": "61Ni", "quadrupole_coupling_size_MHz": 3.27, "highest_NQR_line_MHz": 1.65}, "Ge1": {"Vzz_1e21_V_per_m2": -10.3, "asymmetry": 0.01, "isotope": "73Ge", "quadrupole_coupling_size_MHz": 48.8, "highest_NQR_line_MHz": 8.14}, "Ge2": {"Vzz_1e21_V_per_m2": 3.28, "asymmetry": 0.56, "isotope": "73Ge", "quadrupole_coupling_size_MHz": 15.5, "highest_NQR_line_MHz": 2.52}, "Ge3": {"Vzz_1e21_V_per_m2": 11.7, "asymmetry": 0.7, "isotope": "73Ge", "quadrupole_coupling_size_MHz": 55.5, "highest_NQR_line_MHz": 8.88}, "Ge4": {"Vzz_1e21_V_per_m2": 13.1, "asymmetry": 0.74, "isotope": "73Ge", "quadrupole_coupling_size_MHz": 62.2, "highest_NQR_line_MHz": 9.9}, "Ge5": {"Vzz_1e21_V_per_m2": -10.1, "asymmetry": 0.91, "isotope": "73Ge", "quadrupole_coupling_size_MHz": 48.0, "highest_NQR_line_MHz": 7.44}, "Ge6": {"Vzz_1e21_V_per_m2": 15.2, "asymmetry": 0.54, "isotope": "73Ge", "quadrupole_coupling_size_MHz": 71.9, "highest_NQR_line_MHz": 11.7}, "Ge7": {"Vzz_1e21_V_per_m2": 9.98, "asymmetry": 0.8, "isotope": "73Ge", "quadrupole_coupling_size_MHz": 47.3, "highest_NQR_line_MHz": 7.46}, "Ge8": {"Vzz_1e21_V_per_m2": -11.7, "asymmetry": 0.04, "isotope": "73Ge", "quadrupole_coupling_size_MHz": 55.6, "highest_NQR_line_MHz": 9.26}}}, "ground_state": {"method": "r²SCAN", "program": "our DFT code", "energy_above_hull_meV_per_atom": 36, "magnetic_order": "none"}, "notes_on_the_results": {"notes": ["At Ni, Ge1, Ge2, Ge3, Ge4, Ge5, Ge6, Ge7 and Ge8, a coarser mesh of k-points may change the gradient by up to a quarter, or by 0.04 × 10²¹ V/m² where it is small.", "Where the asymmetry is near 1, Vzz's sign and axis say little."]}, "run_times": {"this_property": ["Our DFT code, r²SCAN single point with electric field gradients, 2 runs (13 atoms): 28 s (392 k-points) and 31 s (792 k-points) on 16 vCPUs (AMD EPYC)."]}}